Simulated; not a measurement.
{"formula": "YScRuIn", "space_group": "P4mm", "property": "plasma frequency and Fermi velocity", "method": {"name": "r²SCAN", "program": "The DFT code and BoltzTraP2 26.3.1", "known_error": "In our tests on 28 metals, its plasma frequencies missed the measured ones by 13% in the median and were mostly too high, most of all in the magnets Fe and FeSn, at 1.7 and 2.6 times the measured."}, "notes": ["BoltzTraP2 interpolated the bands from 228 irreducible k-points. The sums over the Fermi surface are at 300 K, without spin–orbit coupling. The plasma frequency is Drude's, unscreened. All electrons are taken to have one mean free path λ, which isn't calculated. Correlations that make electrons heavier are left out."], "values": {"plasma_frequency_eV": 4.2, "rms_fermi_velocity_1e5_m_per_s": 6.06, "resistivity_times_mean_free_path_1e-16_ohm_m2": 17.4, "lowest_plasma_frequency_eV": 3.86, "highest_plasma_frequency_eV": 4.82, "resistivity_times_mean_free_path_along_best_axis_1e-16_ohm_m2": 12.9, "resistivity_times_mean_free_path_along_worst_axis_1e-16_ohm_m2": 21.1}, "structure": {"cell": {"a": 3.386, "c": 7.402}, "sites": [["Y", "1a", 0, 0, 0], ["Sc", "1a", 0, 0, 0.4248], ["Ru", "1b", 0.5, 0.5, 0.2377], ["In", "1b", 0.5, 0.5, 0.6886]], "relaxed_in": "r²SCAN", "starting_structure": "a calculated one from the Alexandria database"}, "ground_state": {"method": "r²SCAN", "program": "dft", "energy_above_hull_meV_per_atom": 20, "magnetic_order": "none"}, "notes_on_the_results": {"notes": ["The plasma frequency is 3.86 eV in the ab plane and 4.82 along c, with a root mean square of 4.20. On their own k-mesh, these sums have 0.39 states per eV and atom at the Fermi level.", "The resistivity times λ is 21.1 × 10⁻¹⁶ Ω m² in the ab plane and 12.9 along c, with a harmonic mean of 17.4."]}, "run_times": {"this_property": ["r²SCAN single point with band energies, 3 runs (4 atoms, 512 k-points): from 13 s (bands at 105 k-points) to 27 s (bands at 320 k-points) on 4 vCPUs (AMD EPYC), summing to 58 s.", "BoltzTraP2, band interpolation and Boltzmann transport, 2 runs (4 atoms, 3 bands): 9 s (228 irreducible k-points) and 10 s (105 irreducible k-points) on 4 vCPUs (AMD EPYC).", "Together these used 5.1 vCPU-minutes."]}}